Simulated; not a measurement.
{"formula": "Sc2N", "space_group": "R-3m", "property": "surface energy and work function", "of": {"face": "(0 0 0 1)", "terminations": ["Sc, with N at 1.22 Å beneath it as cut", "Sc, with N at 1.21 Å beneath it as cut"]}, "method": {"name": "r²SCAN on a slab", "program": "dft", "known_error": "In our r²SCAN tests on four faces of Fe and Ni, work functions were 0.25 to 1.0 eV too low, and Fe's mean surface energy matched measurement; other magnets' are untested."}, "notes": ["The slab was started in the crystal's magnetic order, and no other was tried at the face.", "The surface stress is rough: in our test on one face of a metal, it went from 0.8 to 1.9 N/m with the mesh and the thickness.", "The cut breaks 33.4 Sc–Sc (3.48 Å) bonds per nm², for the two new faces together.", "The slab's two sides differ, so its energy and stress are their means, and any pair of numbers is in the order of the terminations.", "The slab is bare and stoichiometric. A learned potential (PET-OMat) chose its cut and starting positions, from which r²SCAN relaxed it, with its middle held. A reconstruction may have been missed, and no other thickness was tried."], "caution": "The crystal's structure or ground state is in some doubt; see the notes after the results.", "values": {"mean_surface_energy_J_per_m2": 1.34, "work_function_eV": [3.71, 3.7], "mean_tensile_surface_stress_averaged_over_directions_N_per_m": 0.2, "outer_atoms_move_out_from_slab_middle_A": [{"Sc": -0.02}, {"Sc": 0.0}]}, "structure": {"cell": {"a": 3.22, "c": 32.254}, "sites": [["Sc", "6c", 0, 0, 0.1287], ["Sc", "6c", 0, 0, 0.2956], ["N", "3a", 0, 0, 0], ["N", "3b", 0, 0, 0.5]], "relaxed_in": "r²SCAN", "starting_structure": "a calculated one from the Alexandria database", "slab": {"atoms": 6, "thickness_A": 10.8, "surface_cell": {"a": 3.22, "b": 3.22, "gamma": 120.0}}}, "ground_state": {"method": "r²SCAN", "program": "dft", "energy_above_hull_meV_per_atom": 53, "magnetic_order": "ferrimagnetic", "kind_of_order_is_decided_in_this_method": false}, "notes_on_the_results": {"notes": ["The remaining notes are on the crystal's structure and ground state.", "DFT often gives a metal weak moments that the real one lacks, so this one's may not be real."]}, "run_times": {"this_property": ["The learned potential PET-OMat, first guess at the structure, which DFT may not use (6 atoms): 8 s on 4 vCPUs (AMD EPYC).", "The learned potential PET-OMat, screening and relaxations of candidate slabs, 3 runs (at most 96 atoms): from 31 s (1 face) to 94 s (13 faces) on 16 vCPUs, summing to 2.8 min.", "r²SCAN relaxation in a fixed cell, 3 runs (spin-polarised, cell with vacuum): from 14 s (6 atoms, 144 k-points, 4 steps) to 2.7 min (24 atoms, 48 k-points, 5 steps) on 16 vCPUs (AMD EPYC), summing to 4.5 min.", "r²SCAN single point (6 atoms, 289 k-points, spin-polarised, cell with vacuum): 55 s on 4 vCPUs (AMD EPYC).", "r²SCAN single point, 5 runs (spin-polarised): from 30 s (6 atoms, 2,023 k-points) to 4.0 min (24 atoms, 85 k-points, cell with vacuum) on 16 vCPUs (AMD EPYC), summing to 7.5 min.", "Together these used 4.0 vCPU-hours.", "These runs were for 3 cuts of its faces together."]}}